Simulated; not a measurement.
{"reaction": "[Ca(OEt)2]2 → 2 Ca(OEt)2", "what": "Splitting the dimer of diethoxocalcium, in the gas", "ligands": {"OEt": "ethoxo"}, "about": "Each species is calculated as one uncharged molecule in vacuum, in its lowest form found, whatever its form in a real solid, liquid or vapour. Molecules are chosen to fill series, and some have never been made.", "series": ["Splitting the dimer of M(OEt)2, in the gas", "Splitting the dimer of CaZ2, in the gas"], "method": {"program": "The DFT code, in Gaussian basis sets, with all electrons and scalar relativity (X2C).", "structures": "Shapes, conformers and spins were searched with the learned potential OrbMol-v2. The lowest few of each spin were then relaxed in PBE0-D3(BJ), which also gave the harmonic vibrations. That used x2c-TZVPPall on C and H, and the energies' basis on other atoms.", "energies": "Single points on those structures, each with a search for lower electronic states, in x2c-TZVPPall (quadruple zeta from K on) with added diffuse functions, and with no counterpoise correction. Open shells are unrestricted, and so is a singlet where that lowers it. Each species has the spin that is lowest in ωB97M-V, which is the main method. ωB97M(2) is a double hybrid.", "CCSD(T)": "On restricted Hartree–Fock orbitals, in x2c-TZVPPall, plus MP2's change on going to x2c-QZVPPall with added diffuse functions. Hf to Hg instead have cc-pwCVTZ-PP and cc-pwCVQZ-PP, with core potentials. The valence is correlated, with any shells just under it, and the rest is frozen. It isn't extrapolated to a complete basis.", "thermal_terms": "An ideal gas at 1 bar, of rigid rotors with PBE0-D3(BJ)'s unscaled harmonic vibrations. The entropy of modes under about 100 cm⁻¹ is damped by Grimme's formula. Only one conformer counts, so entropies and free energies of floppy molecules are rough. All the methods share these terms, and the spin–orbit shift.", "charges_and_bond_orders": "Intrinsic charges and spin populations come from the DFT code's own form of intrinsic atomic orbitals, and bond orders are Wiberg–Mayer indices in similar orbitals.", "spin_orbit_coupling": "Only degenerate radicals' first-order lowering is counted, from their PBE0 orbitals, or for a free atom from the DFT code's built-in PBE atom."}, "check_against_measurements": "This reaction counts as unchecked, as the check had too few cases like it. On 20 measured enthalpies of splitting dimers (halides of Li, Na, K, Al, Ga, In, Sn and Fe, and Al2Me6), ωB97M-V is off by a mean of 5 kJ/mol (3.1%), and passes the marks that were set beforehand.", "check_of_the_search": "Of 139 random reactions that were searched again, with 2.5 times the effort and other random starts, 0 of 263 species and 2 of 32 saddles came out over 4 kJ/mol lower. The largest fall in a barrier was 41 kJ/mol (13%). The reaction enthalpies moved by a mean of 0.1 kJ/mol (0.04%). That leaves out 1 whose repeat hadn't ended.", "products_less_reactants": {"enthalpy_at_298_K_kJ_per_mol": {"ωB97M-V": 241.2, "PBE0-D3(BJ)": 240.6, "r²SCAN-D4": 238.7, "ωB97M(2)": 243.3, "CCSD(T)": 252.2}, "agreement": "The 5 values agree on its sign. They span 13 kJ/mol, or 6% of ωB97M-V's.", "its_parts_kJ_per_mol": {"ωB97M-V electronic energy": 246.6, "spin–orbit shift": 0.0, "PBE0-D3(BJ) zero-point energy": -4.4, "heating to 298 K": -1.0}, "PBE0-D3(BJ)_entropy_at_298_K_J_per_mol_K": 217, "ωB97M-V_Gibbs_energy_at_1_bar_kJ_per_mol": {"298 K": 176, "500 K": 129, "700 K": 82}, "D3(BJ)_dispersion's_part_of_PBE0's_value_kJ_per_mol": 21.5}, "ceilings_on_the_rate": {"method": "A rough ceiling, as no path was searched: the equilibrium constant, times the rate at which the two products would rejoin if every collision of hard spheres 5 Å across did so, and at most kT/h. A barrier to rejoining, a change of spin or the need to line up makes the real rate lower, perhaps by powers of ten. It's the forward rate alone, in the high-pressure limit, so a small molecule at a reactor's pressure can be far slower, and a surface far faster. The rates aren't checked against measurements, and an error of 10 kJ/mol changes one 8-fold at 300 °C. The methods share their entropies, whose error can be tenfold too, and isn't in the spread.", "200 °C": {"log10_of_the_rate_per_s": {"ωB97M-V": -5.6, "PBE0-D3(BJ)": -5.5, "r²SCAN-D4": -5.3, "ωB97M(2)": -5.8, "CCSD(T)": -6.8}, "spread_across_methods_in_powers_of_ten": 1.5, "in_ωB97M-V": {"set_by": "the products' parting", "ΔH_kJ_per_mol": 238, "log10_of_the_prefactor_of_exp(−ΔH/RT)_per_s": 20.7}}, "300 °C": {"log10_of_the_rate_per_s": {"ωB97M-V": -0.9, "PBE0-D3(BJ)": -0.8, "r²SCAN-D4": -0.6, "ωB97M(2)": -1.1, "CCSD(T)": -1.9}, "spread_across_methods_in_powers_of_ten": 1.2, "in_ωB97M-V": {"set_by": "the products' parting", "ΔH_kJ_per_mol": 237, "log10_of_the_prefactor_of_exp(−ΔH/RT)_per_s": 20.7}}, "400 °C": {"log10_of_the_rate_per_s": {"ωB97M-V": 2.4, "PBE0-D3(BJ)": 2.5, "r²SCAN-D4": 2.6, "ωB97M(2)": 2.3, "CCSD(T)": 1.6}, "spread_across_methods_in_powers_of_ten": 1.0, "in_ωB97M-V": {"set_by": "the products' parting", "ΔH_kJ_per_mol": 235, "log10_of_the_prefactor_of_exp(−ΔH/RT)_per_s": 20.7}}}, "species": [{"species": "[Ca(OEt)2]2", "name": "diethoxocalcium dimer", "formula": "C8H20Ca2O4", "spin": "singlet", "starts_relaxed": {"by the learned potential": 88, "by DFT, until clearly higher": 3}, "in_PBE0-D3(BJ)": {"bonds_to_the_centre": [{"ligand": "OEt", "count": 2, "binds": "bridging", "distances_Å": {"Ca–O": [2.219, 2.243]}, "sum_of_those_bonds'_orders": 0.38, "ligand's_intrinsic_charge_e": -0.91}, {"ligand": "OEt", "count": 2, "distances_Å": {"Ca–O": 2.02}, "bond_order": 0.35, "relaxed_force_constant_N_per_m": 230, "ligand's_intrinsic_charge_e": -0.94}], "angles_degrees": {"O–Ca–O": [82, 136, 141]}, "distance_between_the_centres_Å": 3.376, "bond_order_between_the_centres": 0.0, "centre's_charge_e": {"intrinsic": 1.84, "Bader": 1.62}, "dipole_moment_D": 0.19, "highest_filled_level_eV": -6.36, "orbital_gap_eV": 5.29, "zero_point_energy_kJ_per_mol": 729.9, "entropy_at_298_K_J_per_mol_K": 669, "strongest_harmonic_infrared_bands_[cm⁻¹,km/mol]": [[513, 454], [1153, 395], [1215, 808], [2934, 344], [3106, 209]], "atoms_Å": "Ca 0.000 0.000 0.000; C 2.962 1.563 -3.123; C 1.839 1.854 -2.146; O 1.166 0.690 -1.756; H 3.706 0.899 -2.671; H 2.587 1.088 -4.036; H 3.477 2.479 -3.423; H 1.138 2.562 -2.611; H 2.258 2.370 -1.270; C -1.394 -0.383 3.895; C -0.794 0.826 3.195; O -0.457 0.557 1.888; H -2.298 -0.713 3.377; H -0.682 -1.213 3.897; H -1.657 -0.155 4.932; H 0.087 1.160 3.768; H -1.518 1.656 3.251; Ca 1.210 -1.240 -2.897; C -1.705 -2.808 0.288; C -0.629 -3.092 -0.744; O 0.034 -1.928 -1.146; H -2.464 -2.133 -0.120; H -1.286 -2.350 1.190; H -2.213 -3.724 0.597; H 0.086 -3.813 -0.321; H -1.092 -3.591 -1.608; C 2.829 -0.911 -6.713; C 2.152 -2.096 -6.045; O 1.747 -1.811 -4.760; H 3.711 -0.606 -6.143; H 2.146 -0.059 -6.758; H 3.145 -1.151 -7.732; H 1.295 -2.405 -6.668; H 2.851 -2.950 -6.057"}}, {"species": "Ca(OEt)2", "name": "diethoxocalcium", "formula": "C4H10CaO2", "spin": "singlet", "starts_relaxed": {"by the learned potential": 32, "by DFT, until clearly higher": 3}, "in_PBE0-D3(BJ)": {"bonds_to_the_centre": [{"ligand": "OEt", "count": 2, "distances_Å": {"Ca–O": 2.025}, "bond_order": 0.35, "relaxed_force_constant_N_per_m": 236, "ligand's_intrinsic_charge_e": -0.95}], "angles_degrees": {"O–Ca–O": [176]}, "centre's_charge_e": {"intrinsic": 1.9, "Bader": 1.63}, "dipole_moment_D": 0.28, "highest_filled_level_eV": -6.49, "orbital_gap_eV": 5.22, "zero_point_energy_kJ_per_mol": 362.8, "entropy_at_298_K_J_per_mol_K": 443, "strongest_harmonic_infrared_bands_[cm⁻¹,km/mol]": [[540, 260], [1203, 819], [2941, 295], [2957, 131], [3109, 191]], "atoms_Å": "Ca 0.000 0.000 0.000; C -2.926 -2.074 2.187; C -3.016 -1.313 0.875; O -1.801 -0.781 0.494; H -3.896 -2.488 2.475; H -2.214 -2.898 2.101; H -2.585 -1.413 2.988; H -3.403 -1.996 0.100; H -3.774 -0.520 0.981; C 3.498 1.026 -2.100; C 2.927 1.546 -0.792; O 1.744 0.924 -0.453; H 2.789 1.188 -2.916; H 3.695 -0.047 -2.030; H 4.434 1.530 -2.355; H 2.784 2.636 -0.881; H 3.682 1.407 -0.001"}}], "notes_on_the_results": {"remarks": ["The dimer is bridged by 2 OEt."]}, "run_times": ["search over shapes, conformers and spins, with the learned potential OrbMol-v2, 2 runs (17 to 34 atoms): 81 to 880 s each on 4 vCPUs (AMD EPYC).", "PBE0-D3(BJ) relaxations and vibrations, in the DFT code (34 atoms): 482 s on 16 vCPUs (AMD EPYC).", "single points in four functionals, with PBE0's charges and bond orders, in the DFT code (34 atoms): 244 s on 16 vCPUs (AMD EPYC).", "PBE0-D3(BJ) relaxations and vibrations, in the DFT code (17 atoms): 148 s on 8 vCPUs (AMD EPYC).", "single points in four functionals, with PBE0's charges and bond orders, in the DFT code (17 atoms): 90 s on 8 vCPUs (AMD EPYC).", "CCSD(T) in a triple-zeta basis, and MP2 in a quadruple-zeta one, in the DFT code (34 atoms): 53 s on one H200.", "CCSD(T) in a triple-zeta basis, and MP2 in a quadruple-zeta one, in the DFT code (17 atoms): 213 s on 16 vCPUs (AMD EPYC)."]}